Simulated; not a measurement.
{"formula": "RbMgAlH6", "space_group": "Imma", "property": "relaxed structure and formation energy", "method": {"name": "r²SCAN", "program": "dft", "known_error": "On compounds other than oxides and halides in our tests, it missed measured formation enthalpies by 0.06 eV per atom and volumes by 1.6% on average. Its competing phases and elements may have used any of our builds. Put on one zero, their energies agreed within 0.13 meV per atom in nine of ten, but about one magnetic run in fifty ended in another state."}, "notes": ["A learned potential took the relaxation's first steps, and DFT finished it. No distortion of lower symmetry was looked for, except any that an order of spins or orbitals brings, so the crystal may be unstable against one.", "The hull is built from a list of measured and predicted phases of these elements, in the same method. Most of those were relaxed by a learned potential and then loosely by DFT, which in a few left the potential's cell as it was.", "The formation energy leaves out zero-point energy, which matters with so much hydrogen.", "A label such as H1 counts that element's sites, in the structure's order.", "The formation energy is relative to bcc Rb, hcp Mg, fcc Al and H₂ molecules.", "Our list of phases has no other structure of this formula, so none was compared.", "The gap in r²SCAN is typically 20 to 30% too narrow, by our tests."], "values": {"formation_energy_eV_per_atom": -0.279, "energy_above_hull_meV_per_atom": 0, "cohesive_energy_eV_per_atom": 2.51, "band_gap_eV": 3.76, "gap_is_direct": true, "least_direct_gap_eV": 3.76, "density_g_per_cm3": 2.17, "volume_Å3_per_atom": 12.14, "magnetic_order": "none", "dimensions_of_bonding": 3, "is_polar": false, "nearest_neighbours_Å": {"Al–H": 1.71, "Mg–H": 1.91, "Rb–H": 2.86}, "neighbours": {"Rb": "12 H at 2.86 to 3.35 Å", "Mg": "6 H (2 at 1.91 and 4 at 1.94 Å) [MgH₆ octahedron, angles 84 to 96°]", "Al": "6 H (4 at 1.71 and 2 at 1.73 Å) [AlH₆ octahedron, angles 87 to 93°]", "H1": "2 Al at 1.73 Å (149° apart) and 1 Rb at 2.97 Å", "H2": "2 Mg at 1.91 Å (129° apart) and 3 Rb (1 at 2.86 and 2 at 3.35 Å)", "H3": "1 Al at 1.71 Å, 1 Mg at 1.94 Å and 2 Rb at 2.92 and 3.19 Å"}, "shortest_distances_of_other_pairs_Å": {"Al–Al": 3.34, "Mg–Al": 3.38, "Mg–Mg": 3.45, "Rb–Al": 3.82, "Rb–Mg": 3.9}, "lowest_mixture_of_other_formulas": [{"formula": "RbAlH4", "space_group": "Pnma", "share_of_atoms": 0.667, "formation_energy_eV_per_atom": -0.281, "structure_is_from": "the Materials Project"}, {"formula": "MgH2", "space_group": "P4_2/mnm", "share_of_atoms": 0.333, "formation_energy_eV_per_atom": -0.265, "structure_is_from": "the Materials Project"}], "energy_above_that_mixture_meV_per_atom": -3}, "structure": {"cell": {"a": 6.675, "b": 6.893, "c": 9.497}, "sites": [["Rb", "4e", 0, 0.25, 0.6119], ["Mg", "4a", 0, 0, 0], ["Al", "4c", 0.25, 0.25, 0.25], ["H", "4e", 0, 0.25, 0.2994], ["H", "4e", 0, 0.25, 0.9135], ["H", "16j", 0.2159, 0.0721, 0.1261]], "relaxed_in": "r²SCAN", "before_relaxation": {"source": "a guess, made by putting other elements into another crystal's structure, and relaxing or resizing it with learned potentials", "space_group": "Imma", "cell": {"a": 6.708, "b": 6.875, "c": 9.595}, "sites": [["Rb", "4e", 0, 0.25, 0.6214], ["Mg", "4a", 0, 0, 0], ["Al", "4c", 0.25, 0.25, 0.25], ["H", "4e", 0, 0.25, 0.2947], ["H", "4e", 0, 0.25, 0.9158], ["H", "16j", 0.2148, 0.0722, 0.1274]]}}, "notes_on_the_results": {"notes": ["Through its 6 H, Mg shares corners with 2 Mg (Mg–H–Mg 129°) and 4 Al. Through its 6 H, Al shares corners with 4 Mg and 2 Al (Al–H–Al 149°). That count leaves out Rb.", "The relaxed crystal is itself among the listed phases, one built by analogy with a form of RbMgAlF₆.", "No moments survive from a start with parallel spins.", "The band gap is direct, at Γ."]}, "run_times": {"relaxation_and_ground_state": ["The learned potential PET-MAD, first guess at the structure, which DFT may not use (18 atoms): 17 s on 4 vCPUs (AMD EPYC).", "r²SCAN single point, 2 runs (18 atoms): 9 s (48 k-points, spin-polarised) and 15 s (192 k-points) on 4 vCPUs (Intel Xeon).", "r²SCAN relaxation (18 atoms, 48 k-points, 6 steps): 11 s on 4 vCPUs (Intel Xeon).", "r²SCAN single point with band energies (18 atoms, 48 k-points, bands at 51 k-points): 16 s on 16 vCPUs (Intel Xeon).", "r²SCAN single point with band energies (18 atoms, 48 k-points, bands at 9 k-points): 10 s on 4 vCPUs (Intel Xeon).", "Together these used 8.4 vCPU-minutes."]}}